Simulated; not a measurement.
{"formula": "CsDyCdSe3", "space_group": "Cmcm", "property": "lattice thermal conductivity", "of": {"temperature_K": 300}, "method": {"name": "the phonons' Boltzmann equation with three-phonon, four-phonon and isotope scattering, and wave-like tunnelling between branches, on forces from r²SCAN+rVV10", "program": "Our DFT code, phono3py 4.13 and FourPhonon 1.3, with our own scripts for the force constants", "known_error": "In our test of r²SCAN near 300 K on 44 crystals that are bonded in three dimensions, it lay typically 13% above single crystals' measured values and 50% above polycrystals', and one in ten was off by a factor of 2."}, "notes": ["The conductivity is a mean over directions, for the perfect lattice as it is at 0 K, whether or not that survives to this temperature.", "The force constants were fitted to the forces in 118 randomly displaced supercells, with Born charges found by perturbation theory in our DFT code with r²SCAN.", "The strongest bonds set the cubic forces' share, which says little of a loosely held atom.", "The carriers' medians are weighted by the heat that each mode carries, and that of the free path needn't be the product of the other two. These medians follow whichever modes still carry the heat, so more scattering can raise them.", "The carriers' speed along a direction is only its part that way, and the figures that name no direction are of the mean.", "Branches are counted from the lowest at each wavevector.", "The phonons' mesh has 750 wavevectors, and a listed mode's share of the heat is that of all its equivalent wavevectors together. The modes nearest Γ also stand for the longer waves that the mesh misses, so their shares, and those of the lowest frequencies, depend on the mesh. The four-phonon rates are sampled at random, so the lifetime and share of a mode that is scattered mostly that way can be far off.", "Tunnelling between branches is in the conductivity, and is left out of the shares of the heat and of the medians.", "The 4f levels of Dy, which scatter phonons and hold heat in a real crystal, are left out.", "An element's sites are numbered in the order in which the structure lists them.", "Wavevectors q are in the reciprocal axes of the conventional cell. After ≡ comes the shortest equivalent one.", "Our tests of these vibrations against measurement had no crystal with a partly filled 4f shell in the core.", "The remaining notes are on the crystal's structure and ground state.", "Dy is calculated as trivalent, with its 4f electrons held in the core, so their moment and levels are left out. Its PAW file is pslibrary's, regenerated with an added f projector that was set by agreement with VASP.", "The gap in r²SCAN+rVV10 is usually too narrow, but the 4f levels that are left out, above all Pr's and Tb's, can really lie inside a wide gap, and make the real one narrower still."], "caution": "Some of these results are doubtful; see the notes after them.", "values": {"conductivity_W_per_m_K": 1.4, "conductivity_by_axis_W_per_m_K": {"a": 2.0, "b": 0.61, "c": 1.4}, "isotopically_pure_conductivity_W_per_m_K": 1.4, "conductivity_in_100_nm_grains_W_per_m_K": 1.1, "conductivity_by_axis_within_one_100_nm_grain_W_per_m_K": {"a": 1.6, "b": 0.49, "c": 1.1}, "frequency_below_which_heat_is_carried_in_100_nm_grains_cm-1": {"50%": 44, "90%": 126}, "percent_of_heat_by_the_lowest_three_branches_in_100_nm_grains": 43, "lattice_thermal_diffusivity_mm2_per_s": 1.0, "isochoric_heat_capacity_MJ_per_m3_K": 1.3, "heat_carriers": {"median_free_path_nm": 13, "median_speed_km_per_s": 1.4, "median_lifetime_ps": 9.8, "percent_of_heat_capacity_that_carries_half_the_heat": 2.6}, "heat_carriers_along_the_best_direction": {"median_speed_km_per_s": 1.2, "median_lifetime_ps": 9.1, "percent_of_heat_capacity_that_carries_half_the_heat": 1.9}, "heat_carriers_along_the_worst_direction": {"median_speed_km_per_s": 0.8, "median_lifetime_ps": 13, "percent_of_heat_capacity_that_carries_half_the_heat": 0.71}, "frequency_below_which_heat_is_carried_cm-1": {"50%": 37, "90%": 116}, "percent_of_heat_by_frequency_cm-1": {"0 to 20": 20, "20 to 40": 33, "40 to 60": 22, "60 to 80": 8, "80 to 100": 6, "100 to 120": 2, "120 to 140": 3, "140 to 160": 2, "over 160": 4}, "percent_of_heat_by_branch": {"1": 12, "2": 18, "3": 22, "4": 9, "5": 5, "6": 3, "7 to 36": 31}, "modes_that_carry_the_most_heat": [{"branch": 3, "at": "q = (1/15, 0, 0)", "equivalent_wavevectors": 2, "frequency_cm-1": 18, "speed_km_per_s": 3.2, "lifetime_ps": 83, "percent_of_heat": 3.9}, {"branch": 2, "at": "q = (0, 0, 1/5)", "equivalent_wavevectors": 2, "frequency_cm-1": 12, "speed_km_per_s": 1.9, "lifetime_ps": 93, "percent_of_heat": 1.9}, {"branch": 3, "at": "q = (0, 0, 1/5)", "equivalent_wavevectors": 2, "frequency_cm-1": 22, "speed_km_per_s": 3.3, "lifetime_ps": 28, "percent_of_heat": 1.6}, {"branch": 2, "at": "q = (1/15, 0, 0)", "equivalent_wavevectors": 2, "frequency_cm-1": 10, "speed_km_per_s": 2.0, "lifetime_ps": 92, "percent_of_heat": 1.6}, {"branch": 2, "at": "q = (1/15, 0, 1/5)", "equivalent_wavevectors": 4, "frequency_cm-1": 17, "speed_km_per_s": 2.0, "lifetime_ps": 44, "percent_of_heat": 1.5}, {"branch": 3, "at": "q = (1/15, 1/5, 1/5)", "equivalent_wavevectors": 8, "frequency_cm-1": 28, "speed_km_per_s": 2.9, "lifetime_ps": 12, "percent_of_heat": 1.4}, {"branch": 2, "at": "q = (1/15, 1/5, 1/5)", "equivalent_wavevectors": 8, "frequency_cm-1": 19, "speed_km_per_s": 2.0, "lifetime_ps": 25, "percent_of_heat": 1.3}, {"branch": 3, "at": "q = (0, 1/5, 0)", "equivalent_wavevectors": 2, "frequency_cm-1": 10, "speed_km_per_s": 2.4, "lifetime_ps": 70, "percent_of_heat": 1.3}], "heat_capacity_weighted_anharmonic_linewidth_percent_of_frequency": 1.9, "cubic_forces_at_classical_thermal_displacements_percent_of_harmonic": 21, "four_phonon_percent_of_heat_carrying_phonons_scattering": 16, "tunnelling_percent_of_conductivity": 6}, "structure": {"cell": {"a": 4.239, "b": 15.825, "c": 11.058}, "sites": [["Cs", "4c", 0, 0.257, 0.25], ["Dy", "4a", 0, 0, 0], ["Cd", "4c", 0, 0.543, 0.25], ["Se", "4c", 0, 0.9407, 0.25], ["Se", "8f", 0, 0.3792, 0.5439]], "relaxed_in": "r²SCAN+rVV10", "starting_structure": "a measured one from the Crystallography Open Database"}, "ground_state": {"method": "r²SCAN+rVV10", "program": "our DFT code", "energy_above_hull_meV_per_atom": 0, "magnetic_order_without_4f_moments": "none"}, "notes_on_the_results": {"notes": ["The conductivity would be 21% higher without four-phonon scattering, and 2% lower in the relaxation-time approximation.", "Our own correction for the longest sound waves, which phono3py's mesh samples poorly, gives 9% of the conductivity.", "The grains' walls are taken to scatter every phonon. The conductivity in grains includes 0.08 W/(m K) of tunnelling, which was calculated again with the walls' scattering added to the modes' widths. The values by axis within one grain include tunnelling.", "Tunnelling isn't calculated again for the mean values without four-phonon scattering and with one isotope of each element, but is held at 0.08 W/(m K).", "By the fitted force constants, the lowest optical mode at Γ is 38 cm⁻¹, with 37% of its kinetic energy on Cs, 34% on Dy and 27% on Se (20% on Se2); and the lowest mode of the waves that double the cell, at the zone-boundary point q = (1, 0, 0) ≡ (0, 1, 0), is 21 cm⁻¹, moving the atoms mostly along c, with 41% of its kinetic energy on Se (23% on Se2 and 18% on Se1), 38% on Dy and 21% on Cd. Under 40 cm⁻¹ the fit can be off by tens of cm⁻¹, and can hide a weak instability. A mode can be low because its atoms are heavy, so these shares needn't show which atom is held most loosely.", "A separate calculation of its harmonic spectrum, by frozen waves, found no imaginary mode at its own wavevectors."]}, "run_times": {"this_property": ["Drawing of randomly displaced supercells: 2 s on 4 vCPUs (AMD EPYC).", "Our DFT code, r²SCAN+rVV10 single point, 122 runs: from 10 s (48 atoms, 4 k-points) to 81 s (60 atoms, 12 k-points) on 16 vCPUs (AMD EPYC), summing to 52 min.", "Our DFT code, r²SCAN DFPT permittivity and Born charges with their ground state (12 atoms, 40 k-points, 80-point k-mesh for the field's response in a reduced basis): 3.3 min on 16 vCPUs (Intel Xeon).", "phono3py and FourPhonon, phonon Boltzmann transport with three-phonon scattering and randomly sampled four-phonon processes, after a fit of force constants to given forces (12 atoms, 750 three-phonon q-points): 3.7 min on 16 vCPUs (AMD EPYC).", "Together these used 16 vCPU-hours."]}}